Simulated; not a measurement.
{"formula": "Na7U5Si4O24", "space_group": "P-1", "property": "electric field gradients and quadrupole couplings", "method": {"name": "r²SCAN+U (U = 1 eV on uranium)", "program": "dft", "known_error": "In our tests on 74 crystals, none a known magnet or with a U, 83 quadrupole couplings lay typically 10% from the measured ones, but small ones can be far off, and in four salts with nearly degenerate d orbitals Fe's Mössbauer splittings were mostly 1.6 to 3 times too large."}, "notes": ["The gradients are for atoms at rest. Vzz is the tensor's principal value of largest size. A coupling is the size of eQVzz/h, for the isotope's tabulated quadrupole moment Q (Stone, IAEA, INDC(NDS)-0833, 2021). A site's number counts its element's sites in the structure's order.", "Spin–orbit coupling is left out, which can move the gradients at and beside U. In our tests it moved some heavy elements' by next to nothing, and Bi's in Bi₂Se₃ by over half.", "The gradients are those of the magnetic state, whose order, uneven filling of the orbitals or slight distortion can give a site a gradient or an asymmetry that the structure's symmetry forbids. Where it makes a site's atoms differ, the largest is given. An NQR line leaves out the hyperfine field of that order, which would split it.", "The remaining notes are on the crystal's structure and ground state.", "The ground state's moments on uranium are the spins alone, without the orbital moments that spin–orbit coupling brings. The real moments on uranium, and their order, may be quite different, or they may vanish.", "In our tests on UO₂, CeO₂ and CeF₃, the gap in r²SCAN+U was about 1 to 3 eV too narrow (against the measured gaps in Chen and Kaltsoyannis, J. Phys. Chem. C 126, 11426, 2022; Lukens et al., Chemical Science, 2023; and Itoh et al., Journal of Luminescence, 2009).", "With spin–orbit coupling a gap in r²SCAN+U is usually too narrow, so it needn't be nearer the real one than the gap without.", "r²SCAN+U can choose the wrong magnetic order, or give one to a crystal that really has none."], "caution": "Some of these results are doubtful; see the notes after them.", "structure": {"cell": {"a": 6.837, "b": 6.971, "c": 11.849, "alpha": 95.43, "beta": 98.19, "gamma": 91.05}, "sites": [["Na", "1a", 0, 0, 0], ["Na", "2i", 0.2388, 0.4776, 0.0219], ["Na", "2i", 0.2367, 0.5032, 0.5576], ["Na", "2i", 0.2452, 0.011, 0.5503], ["U", "1d", 0.5, 0, 0], ["U", "2i", 0.0512, 0.71, 0.2699], ["U", "2i", 0.328, 0.2156, 0.2835], ["Si", "2i", 0.1504, 0.8062, 0.761], ["Si", "2i", 0.4947, 0.2804, 0.7697], ["O", "2i", -0.0014, 0.3796, 0.2485], ["O", "2i", 0.0077, 0.04, 0.2895], ["O", "2i", 0.0086, 0.7045, 0.1055], ["O", "2i", 0.0927, 0.7164, 0.4339], ["O", "2i", 0.2394, 0.8739, 0.8953], ["O", "2i", 0.2752, 0.2868, 0.7033], ["O", "2i", 0.3109, 0.1493, 0.1067], ["O", "2i", 0.3339, 0.7776, 0.6898], ["O", "2i", 0.3522, 0.2614, 0.444], ["O", "2i", 0.368, 0.5289, 0.2395], ["O", "2i", 0.3811, 0.894, 0.2865], ["O", "2i", 0.4937, 0.2563, 0.9071]], "relaxed_in": "r²SCAN+U (U = 1 eV on uranium)", "starting_structure": "a calculated one from the Materials Project"}, "values": {"sites": {"Na1": {"Vzz_1e21_V_per_m2": 0.9, "asymmetry": 0.97, "Vzz_axis": "at 82° to its shortest bond (to O)", "isotope": "23Na", "quadrupole_coupling_size_MHz": 2.26, "highest_NQR_line_MHz": 1.3}, "Na2": {"Vzz_1e21_V_per_m2": -1.17, "asymmetry": 0.78, "Vzz_axis": "at 19° to its shortest bond (to O)", "isotope": "23Na", "quadrupole_coupling_size_MHz": 2.94, "highest_NQR_line_MHz": 1.61}, "Na3": {"Vzz_1e21_V_per_m2": 1.74, "asymmetry": 0.5, "Vzz_axis": "at 72° to its shortest bond (to O)", "isotope": "23Na", "quadrupole_coupling_size_MHz": 4.36, "highest_NQR_line_MHz": 2.27}, "Na4": {"Vzz_1e21_V_per_m2": 1.43, "asymmetry": 0.74, "Vzz_axis": "at 78° to its shortest bond (to O)", "isotope": "23Na", "quadrupole_coupling_size_MHz": 3.61, "highest_NQR_line_MHz": 1.96}, "U1": {"Vzz_1e21_V_per_m2": null}, "U2": {"Vzz_1e21_V_per_m2": null}, "U3": {"Vzz_1e21_V_per_m2": null}, "Si1": {"Vzz_1e21_V_per_m2": -2.08, "asymmetry": 0.15}, "Si2": {"Vzz_1e21_V_per_m2": -2.38, "asymmetry": 0.1}, "O1": {"Vzz_1e21_V_per_m2": 4.21, "asymmetry": 0.73, "isotope": "17O", "quadrupole_coupling_size_MHz": 2.6, "highest_NQR_line_MHz": 0.721}, "O2": {"Vzz_1e21_V_per_m2": 4.07, "asymmetry": 0.62, "isotope": "17O", "quadrupole_coupling_size_MHz": 2.52, "highest_NQR_line_MHz": 0.711}, "O3": {"Vzz_1e21_V_per_m2": 1.1, "asymmetry": 0.35, "isotope": "17O", "quadrupole_coupling_size_MHz": 0.683, "highest_NQR_line_MHz": 0.2}, "O4": {"Vzz_1e21_V_per_m2": 0.9, "asymmetry": 0.86, "isotope": "17O", "quadrupole_coupling_size_MHz": 0.555, "highest_NQR_line_MHz": 0.15}, "O5": {"Vzz_1e21_V_per_m2": 4.66, "asymmetry": 0.13, "isotope": "17O", "quadrupole_coupling_size_MHz": 2.88, "highest_NQR_line_MHz": 0.862}, "O6": {"Vzz_1e21_V_per_m2": 4.34, "asymmetry": 0.34, "isotope": "17O", "quadrupole_coupling_size_MHz": 2.69, "highest_NQR_line_MHz": 0.789}, "O7": {"Vzz_1e21_V_per_m2": 1.92, "asymmetry": 0.84, "isotope": "17O", "quadrupole_coupling_size_MHz": 1.19, "highest_NQR_line_MHz": 0.323}, "O8": {"Vzz_1e21_V_per_m2": 4.89, "asymmetry": 0.27, "isotope": "17O", "quadrupole_coupling_size_MHz": 3.03, "highest_NQR_line_MHz": 0.895}, "O9": {"Vzz_1e21_V_per_m2": 0.88, "asymmetry": 0.68, "isotope": "17O", "quadrupole_coupling_size_MHz": 0.546, "highest_NQR_line_MHz": 0.152}, "O10": {"Vzz_1e21_V_per_m2": 4.47, "asymmetry": 0.48, "isotope": "17O", "quadrupole_coupling_size_MHz": 2.77, "highest_NQR_line_MHz": 0.797}, "O11": {"Vzz_1e21_V_per_m2": 4.56, "asymmetry": 0.72, "isotope": "17O", "quadrupole_coupling_size_MHz": 2.82, "highest_NQR_line_MHz": 0.781}, "O12": {"Vzz_1e21_V_per_m2": 4.47, "asymmetry": 0.66, "isotope": "17O", "quadrupole_coupling_size_MHz": 2.76, "highest_NQR_line_MHz": 0.774}}}, "ground_state": {"method": "r²SCAN+U", "program": "dft", "energy_above_hull_meV_per_atom": 0, "magnetic_order": "ferrimagnetic", "kind_of_order_is_decided_in_this_method": false}, "notes_on_the_results": {"notes": ["In 10²¹ V/m², Vzz comes out as +21.3 (asymmetry 0.35) at U1, −23.8 (asymmetry 0.85) at U2 and −18.6 (asymmetry 0.51) at U3. That isn't given as a value, since the f shell may be partly filled, and this calculation can't be relied on for which of its orbitals are filled.", "Where the asymmetry is near 1, Vzz's sign and axis say little.", "The remaining notes are on the crystal's structure and ground state.", "The magnetic order is undecided, since the lowest states are too close to rank with confidence.", "The electrons with a U may settle in several states, and this is the lowest that a search found in this cell.", "The ground state's band edges weren't searched for again with spin–orbit coupling, so its gap with that may be too wide."]}, "run_times": {"this_property": ["r²SCAN+U single point with electric field gradients (40 atoms, 96 k-points, spin-polarised): 2.6 min on 16 vCPUs (AMD EPYC)."]}}